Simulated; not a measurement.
{"formula": "La2ZnZrO6", "space_group": "R-3", "property": "Bader charges", "method": {"name": "r²SCAN, with Bader's analysis of the density", "program": "our DFT code", "known_error": "In our tests on over 100 crystals, our DFT code's and VASP's mean charges of an element differed by 0.01 e in the median, and by about 0.3 e at most, in perchlorates, where our DFT code's match a calculation with all the electrons."}, "notes": ["A Bader charge is not an oxidation state: in a salt it's usually smaller, and in an alloy it also counts how the atoms share the space.", "Our own script averages the atoms' charges, and gives any maximum of the density on a bond between two like atoms of a non-metal or metalloid to those atoms.", "The remaining notes are on the crystal's structure and ground state.", "The gap in r²SCAN is typically 20 to 30% too narrow, by our tests."], "structure": {"cell": {"a": 5.782, "c": 13.79}, "sites": [["La", "6c", 0, 0, 0.2462], ["Zn", "3a", 0, 0, 0], ["Zr", "3b", 0, 0, 0.5], ["O", "18f", 0.0015, 0.4097, 0.2493]], "relaxed_in": "r²SCAN", "starting_structure": "a calculated one from the Alexandria database"}, "values": {"mean_charges_e": {"La": 2.13, "Zn": 1.37, "Zr": 2.59, "O": -1.37}, "mean_basin_volumes_Å3": {"La": 18.4, "Zn": 8.5, "Zr": 9.6, "O": 13.0}}, "ground_state": {"method": "r²SCAN", "program": "our DFT code", "energy_above_hull_meV_per_atom": 57, "magnetic_order": "none"}, "run_times": {"this_property": ["Our DFT code, r²SCAN single point with Bader charges (10 atoms, 7×7×7 k-mesh): 15 s on 4 vCPUs (AMD EPYC)."]}}